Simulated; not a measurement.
{"series": "Rh(cyclo[CCHCHCHCH])* → Rh* + cyclo[CCHCHCHCH]* on MnP-type RhSi(011)", "what_changes": "the layer that covers the face", "about": "These values are gathered from the members' own records, and the series may have further members that aren't given here. A pair of members is compared in the methods that have both. The methods disagree on it if two put it in opposite orders, each by more than any stated margin, and it's otherwise too close to tell if one is within that margin. Signs are counted likewise. A percentage is null where the mean size is within the margin. Agreement between methods doesn't show that they're right.", "quantities": [{"quantity": "the top above the reactants, in eV", "methods_and_checks": ["Plane-wave PAW DFT. rev-vdW-DF2 made the structures and vibrations, from starts that learned potentials proposed, and r²SCAN+rVV10, optB88-vdW and RPBE are single points on those structures. optB88-vdW is close kin to rev-vdW-DF2, so their agreement shows little. RPBE has no dispersion, so it binds large fragments too weakly, to the slab and to each other. A star marks what is adsorbed. Energies are electronic, with no zero-point energy unless they say so. PET-MAD ran with D3 dispersion. A covered cell keeps its whole layer, and no barrier to getting through that is counted. Against 15 barriers of small molecules on Ru, Rh, Ir and NiAl, derived from measurements (three are those of functionals that match molecular beams, one of them RPBE), the mean absolute error was 0.41 eV (46% of the mean size) in rev-vdW-DF2, 0.50 (55%) in r²SCAN+rVV10, 0.35 (39%) in optB88-vdW and 0.16 (18%) in RPBE. On average rev-vdW-DF2 put the 7 from the gas 0.56 eV (77%) too low, the 5 splittings on the surface 0.29 eV (31%) too low and the 3 recombinations 0.28 eV (22%) too high. In rev-vdW-DF2, 29 differences between them of over 0.2 eV (0.87 on average) were 58% off, and 86% had the right sign. So rev-vdW-DF2 missed our pass mark (0.2 eV and 25%, with differences under 50% off and 85% right in sign). RPBE met it. Trends between faces are barely tested. No measured case had a halogen, a precursor or a large ligand, or was on Mo or a silicide. That check is of clean faces. Among spectators only two values were checked, water's binding among O on Ru and CO's barrier to burning among O on Rh (with 0.44 of a layer, against the measured 0.5), and the mean absolute error was 0.18 eV (20% of the mean size) in rev-vdW-DF2, 0.33 (37%) in r²SCAN+rVV10, 0.18 (21%) in optB88-vdW and 0.27 (30%) in RPBE. These are too few for a pass."], "members": [{"member": "none", "rev-vdW-DF2": 1.65, "r²SCAN+rVV10": 1.78, "optB88-vdW": 1.58, "RPBE": 1.59}, {"member": "Si*, 24 in the cell, or 15.2 a nm²", "note": "Its own record lists doubts.", "rev-vdW-DF2": 1.24, "r²SCAN+rVV10": 1.58, "optB88-vdW": 1.15, "RPBE": 1.24}], "agreement": {"margin": 0.05, "all methods but RPBE": {"on_each_member's_sign": {"agree": 2, "disagree": 0}, "on_each_pair's_order": {"agree": 1, "disagree": 0}}, "all methods": {"on_each_member's_sign": {"agree": 2, "disagree": 0}, "on_each_pair's_order": {"agree": 1, "disagree": 0}}, "r²SCAN+rVV10 against rev-vdW-DF2": {"on_each_member's_sign": {"agree": 2, "disagree": 0}, "on_each_pair's_order": {"agree": 1, "disagree": 0}, "mean_difference": 0.235, "mean_absolute_difference_as_percent_of_the_mean_size": 16.3, "mean_absolute_difference_in_changes_between_members_as_percent_of_their_mean_size": 51.2}, "optB88-vdW against rev-vdW-DF2": {"on_each_member's_sign": {"agree": 2, "disagree": 0}, "on_each_pair's_order": {"agree": 1, "disagree": 0}, "mean_difference": -0.08, "mean_absolute_difference_as_percent_of_the_mean_size": 5.5, "mean_absolute_difference_in_changes_between_members_as_percent_of_their_mean_size": 4.9}, "RPBE against rev-vdW-DF2": {"on_each_member's_sign": {"agree": 2, "disagree": 0}, "on_each_pair's_order": {"agree": 1, "disagree": 0}, "mean_difference": -0.03, "mean_absolute_difference_as_percent_of_the_mean_size": 2.1, "mean_absolute_difference_in_changes_between_members_as_percent_of_their_mean_size": 14.6}}}]}